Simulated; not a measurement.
{"conductor": "Mo (bcc)", "boundary": "Σ3 (110) twist boundary", "disorientation_deg": 60.0, "guest": "S", "series": ["The resistance that guests add to the Σ3 (110) twist boundary of Mo (bcc)", "The resistance that S adds to conductors' grain boundaries"], "method": "Landauer transmission at zero bias between two semi-infinite perfect crystals, from plane-wave PAW DFT in our DFT code, in r²SCAN, PBEsol and LAK (the meta-GGA of Lebeda, Aschebrock and Kümmel), all on one structure. The junction's potential comes from a slab of 69 atoms, with about 15 Å or more of each crystal, k-points that span 38 Å or more, a Gaussian smearing of 0.1 eV and no search for lower electronic states. Each crystal's potential comes from a bulk run of its own. The plane waves fade out smoothly around 450 eV in r²SCAN, 300 eV in PBEsol and 570 eV in LAK. The conductance per area, G, is averaged over the electrons' energies at 300 K, with the atoms at rest, and is summed over 1,522 inequivalent k-points in r²SCAN, which the program refined. With G₁ and G₂ the perfect crystals' ballistic conductances, the specific resistance is 1/G − (1/G₁ + 1/G₂)/2, a formula that takes the arriving electrons' directions to be randomised. 1 fΩ m² is 10⁻¹⁵ Ω m². Those sizes and methods are of the cell with 4.75 guests per nm². The clean boundary has the same cutoffs, in its own repeat.", "structure_found_by": "The clean boundary is flat, ordered and at 0 K. 2,604 trials on interatomic potentials, ranked by the learned potential PET-MAD, proposed its forms. r²SCAN relaxed the best in a periodic bicrystal, whose boundaries are about 15 Å apart, and this is the lowest that ended soundly, or the simplest that ties with it. It was then set between two perfect crystals at r²SCAN's lattice, which were held at the offset of that bicrystal's grains, and r²SCAN relaxed the 20 Å between them again, in a slab with about 7 Å or more of each. At 1.19 guests per nm², a learned potential proposed the guest's sites, r²SCAN relaxed 11 of them, and the lowest sound one was taken. Each denser cell starts from that site in a smaller repeat, with no new search, so it needn't be the lowest form at its coverage, and whether it would form wasn't calculated. Every cell was relaxed as a bicrystal with guests at one of its two boundaries, whose grains could part and slide, and then between perfect crystals as the clean one was. The guests are an ordered array, and not a random one. The dilute guest had no moment over 0.1 μB, so no cell has spin.", "tests": "On 15 ordered grain boundaries in 11 conductors, 25 Å of each crystal in the slab changed the resistance by at most 0.5%. Relaxing a region about 10 Å thicker around each of those boundaries changed its resistance by at most 2%. As a second code, SIESTA with TBtrans repeated 200 of our smaller ordered boundaries in PBEsol, on the same structures and by the same formula. Of those, 95 had a guest, and 183 were drawn at random. It gave no result on 2 more. Our DFT code's whole resistance differed from SIESTA's by a median 1.3%, and by at most 20%. In seven null tests, in which the guest was the host's own atom in a shaken supercell, the resistance came within 1.5% of the clean boundary's, and our margin for a real change is twice that. Without the refined run, what the guests add in the main method moved by a median 0.2% of the clean boundary's resistance, and by at most 3%, in 51 cells of 19 cases. A null test at copper's coherent twin was then 3.6% off, so without that run the margin is 7% at a boundary that reflects under a tenth.", "lab_check": "We found no usable measurement of what a known amount of an impurity adds to a boundary's resistance. On elemental metals' clean boundaries this method missed its lab check, as in earlier studies, since real polycrystals resisted up to several times as much.", "the_dilute_site": {"about": "In r²SCAN, PBEsol and RPBE, on r²SCAN's structures, scaled to each method's lattice, at a fixed length and at 0 K. A negative energy favours the boundary over the guest's lowest site in the bulk. In 20 tests, twice the area moved such an energy by about 0.04 eV on average (3 to 6% of the mean size), and by 0.2 eV at most. The lab check above isn't of these energies.", "sort": "in place of Mo", "distance_from_the_boundary's_plane_A": 1.31, "segregation_energy_eV": {"r²SCAN": -0.63, "PBEsol": -0.53, "RPBE": -0.52}}, "by_coverage": [{"guests_per_nm2": 1.19, "guests'_spacing_along_their_rows_and_between_those_A": [9.5, 8.9], "doubts": ["Some of these results are doubtful; see the notes after them."], "results": {"r²SCAN": {"specific_resistance_fOhm_m2": 0.951, "conductance_per_fOhm_m2": 0.5506, "perfect_crystal's_ballistic_conductance_per_fOhm_m2": 1.16, "percent_of_channels_reflected": 52.4, "percent_that_must_reflect_for_want_of_a_channel_at_the_same_wavevector_of_this_cell": 7.0, "program's_estimate_of_the_k_sum's_error_in_the_conductance_percent": 0.7}, "PBEsol": {"specific_resistance_fOhm_m2": 0.909, "conductance_per_fOhm_m2": 0.5733, "perfect_crystal's_ballistic_conductance_per_fOhm_m2": 1.2, "percent_of_channels_reflected": 52.1, "percent_that_must_reflect_for_want_of_a_channel_at_the_same_wavevector_of_this_cell": 6.0, "program's_estimate_of_the_k_sum's_error_in_the_conductance_percent": 0.7}, "LAK": {"specific_resistance_fOhm_m2": 1.01, "conductance_per_fOhm_m2": 0.5248, "perfect_crystal's_ballistic_conductance_per_fOhm_m2": 1.11, "percent_of_channels_reflected": 52.8, "percent_that_must_reflect_for_want_of_a_channel_at_the_same_wavevector_of_this_cell": 7.0, "program's_estimate_of_the_k_sum's_error_in_the_conductance_percent": 0.8}}, "clean_boundary's_specific_resistance_fOhm_m2": {"r²SCAN": 0.76, "PBEsol": 0.741, "LAK": 0.792}, "added_resistance_fOhm_m2": {"r²SCAN": 0.191, "PBEsol": 0.168, "LAK": 0.215}, "added_as_percent_of_the_clean": {"r²SCAN": 25, "PBEsol": 23, "LAK": 27}, "agreement": "All 3 methods with a value have it raise the resistance, by 23% to 27%.", "in_r²SCAN": {"guest's_neighbours_within_1.25_times_its_shortest_bonds_A": {"Mo": [2.51, 2.54, 2.57, 2.62, 2.67, 2.7, 2.81, 2.93, 2.95]}, "widening_over_the_clean_boundary_A": -0.04, "grains'_slide_from_the_start_A": 0.33, "largest_change_in_a_distance_under_3.5_A_from_the_start_A": 0.28, "guest's_Bader_charge_e": -1.1}, "notes_on_the_results": {"doubts": ["In r²SCAN and PBEsol and LAK this cell or the clean one lacks the second, refined self-consistent run, so their difference is less sure."]}}, {"guests_per_nm2": 2.37, "guests'_spacing_along_their_rows_and_between_those_A": [5.5, 7.7], "doubts": ["Some of these results are doubtful; see the notes after them."], "results": {"r²SCAN": {"specific_resistance_fOhm_m2": 0.909, "conductance_per_fOhm_m2": 0.5637, "perfect_crystal's_ballistic_conductance_per_fOhm_m2": 1.16, "percent_of_channels_reflected": 51.3, "percent_that_must_reflect_for_want_of_a_channel_at_the_same_wavevector_of_this_cell": 8.0, "program's_estimate_of_the_k_sum's_error_in_the_conductance_percent": 0.7}, "PBEsol": {"specific_resistance_fOhm_m2": 0.877, "conductance_per_fOhm_m2": 0.5839, "perfect_crystal's_ballistic_conductance_per_fOhm_m2": 1.2, "percent_of_channels_reflected": 51.2, "percent_that_must_reflect_for_want_of_a_channel_at_the_same_wavevector_of_this_cell": 8.0, "program's_estimate_of_the_k_sum's_error_in_the_conductance_percent": 0.6}, "LAK": {"specific_resistance_fOhm_m2": 0.957, "conductance_per_fOhm_m2": 0.5386, "perfect_crystal's_ballistic_conductance_per_fOhm_m2": 1.11, "percent_of_channels_reflected": 51.6, "percent_that_must_reflect_for_want_of_a_channel_at_the_same_wavevector_of_this_cell": 9.0, "program's_estimate_of_the_k_sum's_error_in_the_conductance_percent": 0.7}}, "clean_boundary's_specific_resistance_fOhm_m2": {"r²SCAN": 0.76, "PBEsol": 0.741, "LAK": 0.792}, "added_resistance_fOhm_m2": {"r²SCAN": 0.149, "PBEsol": 0.137, "LAK": 0.166}, "added_as_percent_of_the_clean": {"r²SCAN": 20, "PBEsol": 18, "LAK": 21}, "agreement": "All 3 methods with a value have it raise the resistance, by 18% to 21%.", "in_r²SCAN": {"guest's_neighbours_within_1.25_times_its_shortest_bonds_A": {"Mo": [2.37, 2.48, 2.5, 2.62, 2.65, 2.65, 2.87, 2.9]}, "widening_over_the_clean_boundary_A": -0.07, "grains'_slide_from_the_start_A": 0.41, "largest_change_in_a_distance_under_3.5_A_from_the_start_A": 0.47, "guest's_Bader_charge_e": -1.1}, "notes_on_the_results": {"doubts": ["From its start at the searched site the grains slid by 0.4 Å, and neighbours' distances changed by up to 0.5 Å. So the boundary has changed its form, and the added resistance includes that.", "In r²SCAN and PBEsol and LAK this cell or the clean one lacks the second, refined self-consistent run, so their difference is less sure."]}}, {"guests_per_nm2": 4.75, "guests'_spacing_along_their_rows_and_between_those_A": [2.7, 7.7], "doubts": ["Some of these results are doubtful; see the notes after them."], "results": {"r²SCAN": {"specific_resistance_fOhm_m2": 1.0, "conductance_per_fOhm_m2": 0.5366, "perfect_crystal's_ballistic_conductance_per_fOhm_m2": 1.16, "percent_of_channels_reflected": 53.7, "percent_that_must_reflect_for_want_of_a_channel_at_the_same_wavevector_of_this_cell": 11.0, "program's_estimate_of_the_k_sum's_error_in_the_conductance_percent": 0.6}, "PBEsol": {"specific_resistance_fOhm_m2": 0.949, "conductance_per_fOhm_m2": 0.5605, "perfect_crystal's_ballistic_conductance_per_fOhm_m2": 1.2, "percent_of_channels_reflected": 53.2, "percent_that_must_reflect_for_want_of_a_channel_at_the_same_wavevector_of_this_cell": 11.0, "program's_estimate_of_the_k_sum's_error_in_the_conductance_percent": 0.6}, "LAK": {"specific_resistance_fOhm_m2": 1.06, "conductance_per_fOhm_m2": 0.5095, "perfect_crystal's_ballistic_conductance_per_fOhm_m2": 1.11, "percent_of_channels_reflected": 54.2, "percent_that_must_reflect_for_want_of_a_channel_at_the_same_wavevector_of_this_cell": 11.0, "program's_estimate_of_the_k_sum's_error_in_the_conductance_percent": 0.7}}, "clean_boundary's_specific_resistance_fOhm_m2": {"r²SCAN": 0.76, "PBEsol": 0.741, "LAK": 0.792}, "added_resistance_fOhm_m2": {"r²SCAN": 0.24, "PBEsol": 0.209, "LAK": 0.271}, "added_as_percent_of_the_clean": {"r²SCAN": 32, "PBEsol": 28, "LAK": 34}, "agreement": "All 3 methods with a value have it raise the resistance, by 28% to 34%.", "in_r²SCAN": {"guest's_neighbours_within_1.25_times_its_shortest_bonds_A": {"Mo": [2.45, 2.46, 2.58, 2.59, 2.72, 2.73, 2.87], "S": [2.73, 2.73]}, "widening_over_the_clean_boundary_A": -0.14, "grains'_slide_from_the_start_A": 0.87, "largest_change_in_a_distance_under_3.5_A_from_the_start_A": 0.68, "guest's_Bader_charge_e": -0.95}, "notes_on_the_results": {"doubts": ["From its start at the searched site the grains slid by 0.9 Å, and neighbours' distances changed by up to 0.7 Å. So the boundary has changed its form, and the added resistance includes that.", "In r²SCAN and PBEsol and LAK this cell or the clean one lacks the second, refined self-consistent run, so their difference is less sure."]}}], "the_boundary": {"about": "In r²SCAN, for the clean boundary in the periodic bicrystal. A bond joins atoms within 3.8 Å. An atom is disturbed if its neighbours lie, as a root mean square, over a tenth of the shortest bond from their places in either grain.", "lattice_constants_A": [3.151, 3.151, 3.151], "energy_J_m2": 0.673, "excess_volume_A3_per_A2": 0.07, "repeat's_area_A2": 21.1, "the_boundary's_plane_is": "no mirror or glide plane", "disturbed_atoms_per_nm2": 28.5, "net_bonds_missing_per_nm2": 0.0, "shortest_distances_A": {"bicrystal": {"Mo–Mo": 2.7}, "bulk": {"Mo–Mo": 2.73}}}, "structure_at_4.75_guests_per_nm2": {"guest's_place_among_the_atoms_between_counted_from_0": 12, "repeat_in_the_plane_A": [[7.7178, 0.0, 0.0], [0.0, 2.7287, 0.0]], "lower_crystal": {"fills_the_heights_below_A": 3.391, "vectors_A": [[0.0, -2.7287, 0.0], [2.5726, 0.9096, 0.0], [-1.2863, 0.9096, 2.2279]], "atoms_A": [["Mo", 5.166, 0.552, 6.733]]}, "atoms_between_A": [["Mo", 6.45, 2.374, 4.506], ["Mo", 1.304, 0.555, 4.505], ["Mo", 3.876, 1.464, 4.505], ["Mo", 5.171, 0.554, 6.735], ["Mo", 2.592, 2.371, 6.736], ["Mo", 0.023, 1.459, 6.739], ["Mo", 3.872, 1.466, 8.936], ["Mo", 1.281, 0.55, 8.963], ["Mo", 6.46, 2.402, 8.967], ["Mo", 5.153, 0.581, 11.112], ["Mo", 2.597, 2.437, 11.14], ["Mo", 0.036, 1.358, 11.316], ["S", 0.977, 2.714, 13.128], ["Mo", 3.602, 0.648, 13.417], ["Mo", 6.137, 2.469, 13.436], ["Mo", 2.21, 2.459, 15.552], ["Mo", 7.381, 0.607, 15.609], ["Mo", 4.798, 1.531, 15.613], ["Mo", 3.503, 0.63, 17.786], ["Mo", 6.088, 2.435, 17.791], ["Mo", 0.945, 1.527, 17.806], ["Mo", 2.223, 2.435, 20.019], ["Mo", 7.368, 0.623, 20.021], ["Mo", 4.793, 1.529, 20.022], ["Mo", 0.938, 1.53, 22.247], ["Mo", 3.51, 0.623, 22.251], ["Mo", 6.083, 2.439, 22.25]], "upper_crystal": {"fills_the_heights_above_A": 23.364, "vectors_A": [[2.5726, -0.9096, 0.0], [0.0, 2.7287, 0.0], [-1.2863, -0.9096, 2.2279]], "atoms_A": [["Mo", 0.938, -1.198, 22.251]]}}, "run_times": ["r²SCAN relaxation between two leads, in our DFT code, 2 runs (45 atoms): 91 to 318 s each on 16 vCPUs (AMD EPYC, Intel Xeon).", "r²SCAN relaxation of a bicrystal and its third vector, in our DFT code, 2 runs (78 to 156 atoms): 16 to 28 s each on one H100.", "r²SCAN relaxation of a bicrystal and its third vector, in our DFT code, 2 runs (78 to 156 atoms): 87 to 231 s each on 32 vCPUs (AMD EPYC 9755).", "r²SCAN relaxation between two leads, in our DFT code, 2 runs (90 to 180 atoms): 15 to 38 s each on one H100.", "r²SCAN transmission in our DFT code, 2 runs (138 to 276 atoms): 177 to 558 s each on one H100.", "PBEsol transmission in our DFT code, 2 runs (138 to 276 atoms): 194 to 460 s each on one H100.", "LAK transmission in our DFT code, 2 runs (138 to 276 atoms): 229 to 839 s each on one H100.", "r²SCAN transmission in our DFT code, 2 runs (69 atoms): 1,890 to 2,559 s each on 16 vCPUs (AMD EPYC 9755, Intel Xeon 6975P-C).", "PBEsol transmission in our DFT code, 2 runs (69 atoms): 1,993 to 2,488 s each on 16 vCPUs (AMD EPYC 9755, Intel Xeon).", "LAK transmission in our DFT code, 2 runs (69 atoms): 3,972 to 5,878 s each on 16 vCPUs (AMD EPYC 9755, Intel Xeon).", "r²SCAN relaxation of a bicrystal and its third vector, in our DFT code, 2 runs (39 atoms): 41 to 395 s each on 16 vCPUs (Intel Xeon)."]}